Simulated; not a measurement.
{"formula": "BaH6F8", "space_group": "P-62c", "property": "electric field gradients and quadrupole couplings", "method": {"name": "r²SCAN", "program": "dft", "known_error": "In our tests on 74 crystals, 83 quadrupole couplings of various elements lay typically 10% from the measured ones, and within 25% four times in five, though small ones can be far off."}, "notes": ["The gradients are for atoms at rest. Vzz is the tensor's principal value of largest size. A coupling is the size of eQVzz/h, for the isotope's tabulated quadrupole moment Q (Stone, IAEA, INDC(NDS)-0833, 2021). A site's number counts its element's sites in the structure's order.", "Our tests had no ²H.", "The remaining notes are on the crystal's structure and ground state.", "The gap of a halide in r²SCAN is typically 25 to 35% too narrow, by our tests."], "structure": {"cell": {"a": 7.787, "c": 12.437}, "sites": [["Ba", "4f", "1/3", "2/3", 0.0621], ["H", "6g", 0.1729, 0, 0], ["H", "6h", 0.0321, 0.3202, 0.25], ["H", "12i", 0.1077, 0.7258, 0.6642], ["F", "2a", 0, 0, 0], ["F", "6g", 0.3008, 0, 0], ["F", "6h", 0.169, 0.438, 0.25], ["F", "6h", 0.3125, 0.1517, 0.25], ["F", "12i", 0.0669, 0.6285, 0.6039]], "relaxed_in": "r²SCAN", "starting_structure": "a calculated one from the Materials Project"}, "values": {"sites": {"Ba": {"Vzz_1e21_V_per_m2": -0.44, "asymmetry": 0.0, "Vzz_axis": "along c", "isotope": "137Ba", "quadrupole_coupling_size_MHz": 2.5, "highest_NQR_line_MHz": 1.25}, "H1": {"Vzz_1e21_V_per_m2": 2.14, "asymmetry": 0.04, "isotope": "2H", "quadrupole_coupling_size_MHz": 0.148, "highest_NQR_line_MHz": 0.112}, "H2": {"Vzz_1e21_V_per_m2": 2.06, "asymmetry": 0.05, "isotope": "2H", "quadrupole_coupling_size_MHz": 0.143, "highest_NQR_line_MHz": 0.109}, "H3": {"Vzz_1e21_V_per_m2": 2.07, "asymmetry": 0.03, "isotope": "2H", "quadrupole_coupling_size_MHz": 0.143, "highest_NQR_line_MHz": 0.108}, "F1": {"Vzz_1e21_V_per_m2": -8.96, "asymmetry": 0.0}, "F2": {"Vzz_1e21_V_per_m2": 16.7, "asymmetry": 0.21}, "F3": {"Vzz_1e21_V_per_m2": 16.6, "asymmetry": 0.21}, "F4": {"Vzz_1e21_V_per_m2": -8.29, "asymmetry": 0.3}, "F5": {"Vzz_1e21_V_per_m2": 16.7, "asymmetry": 0.17}}}, "ground_state": {"method": "r²SCAN", "program": "dft", "energy_above_hull_meV_per_atom": 0, "magnetic_order": "none"}, "run_times": {"this_property": ["r²SCAN single point with electric field gradients (60 atoms, 75 k-points): 14 s on 16 vCPUs (AMD EPYC)."]}}